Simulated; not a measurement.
{"formula": "Ca2CoNi2", "space_group": "Immm", "property": "relaxed structure and formation energy", "method": {"name": "r²SCAN", "program": "dft", "known_error": "On magnetic metals in our tests, it missed measured formation enthalpies by 0.08 eV per atom and volumes by 2% on average. Its competing phases and elements may have used any of our builds. Put on one zero, their energies agreed within 0.13 meV per atom in nine of ten, but about one magnetic run in fifty ended in another state."}, "notes": ["A learned potential took the relaxation's first steps, and DFT finished it. No distortion of lower symmetry was looked for, except any that an order of spins or orbitals brings, so the crystal may be unstable against one.", "The hull is built from a list of measured and predicted phases of these elements, in the same method. Most of those were relaxed by a learned potential and then loosely by DFT, which in a few left the potential's cell as it was.", "In our tests the cohesive energies of 22 transition metals missed by 0.4 eV per atom on average, and a compound carries its elements' errors in proportion.", "The states at the Fermi level are averaged over about 0.1 eV.", "Our list of phases has no other structure of this formula, so none was compared.", "r²SCAN puts the magnetic metals Cr, Fe and Co too low in energy beside many of their compounds, so one that has been made can seem unstable, most of all where that element is among its competing phases. In our tests, the formation energies of CoSb, Co₂P, Zr₂Co, HfCo₂, FeGe, FeSi and Cr₃Si lay about 0.1 to 0.2 eV per atom above measured ones, but those of Pt's alloys with Cr or Fe (CrPt₃, FePt, FePt₃ and Fe₃Pt) lay about as far below.", "r²SCAN can give a metal moments that are too large, or that the real one lacks, and can choose the wrong order."], "structure": {"cell": {"a": 4.072, "b": 5.056, "c": 8.899}, "sites": [["Ca", "4i", 0, 0, 0.3041], ["Co", "2b", 0, 0.5, 0.5], ["Ni", "4g", 0, 0.2495, 0]], "relaxed_in": "r²SCAN", "before_relaxation": {"source": "a calculated one from the Alexandria database", "space_group": "Immm", "cell": {"a": 4.091, "b": 5.05, "c": 8.895}, "sites": [["Ca", "4i", 0, 0, 0.3044], ["Co", "2b", 0, 0.5, 0.5], ["Ni", "4g", 0, 0.2469, 0]]}}, "values": {"formation_energy_eV_per_atom": -0.021, "energy_above_hull_meV_per_atom": 71, "cohesive_energy_eV_per_atom": 3.66, "band_gap_eV": 0.0, "states_at_fermi_level_per_eV_per_atom": 0.6, "unenhanced_sommerfeld_coefficient_mJ_per_K2_per_mol_of_atoms": 1.42, "density_g_per_cm3": 4.65, "volume_Å3_per_atom": 18.32, "magnetic_order": "antiferromagnetic", "kind_of_order_is_decided_in_this_method": true, "net_moment_μB_per_formula_unit": 0.0, "dimensions_of_bonding": 3, "is_polar": false, "nearest_neighbours_Å": {"Co–Ni": 2.39, "Ca–Ni": 2.96}, "neighbours": {"Ca": "6 Ni (4 at 2.96 and 2 at 2.99 Å), 4 Co (2 at 3.07 and 2 at 3.39 Å) and 5 Ca (4 at 3.39 and 1 at 3.49 Å)", "Co": "4 Ni at 2.39 Å and 8 Ca (4 at 3.07 and 4 at 3.39 Å) [icosahedron]", "Ni": "2 Co at 2.39 Å, 2 Ni at 2.52 and 2.53 Å and 6 Ca (4 at 2.96 and 2 at 2.99 Å)"}, "lowest_mixture_of_other_formulas": [{"formula": "CaNi", "space_group": "R-3m", "share_of_atoms": 0.8, "formation_energy_eV_per_atom": -0.114, "structure_is_from": "Alexandria"}, {"formula": "Co", "share_of_atoms": 0.2}], "energy_above_that_mixture_meV_per_atom": 71}, "notes_on_the_results": {"notes": ["The formation energy is relative to fcc Ca, ferromagnetic fcc Co (lower in r²SCAN than its usual form) and ferromagnetic fcc Ni."]}, "run_times": {"relaxation_and_ground_state": ["The learned potential PET-OMat, first guess at the structure, which DFT may not use (5 atoms): 7 s on 4 vCPUs (Intel Xeon).", "r²SCAN single point, 5 runs (5 atoms): from 6 s (120 k-points, spin-polarised) to 22 s (960 k-points, spin-polarised) on 4 vCPUs (AMD EPYC), summing to 60 s.", "r²SCAN single point, 5 runs (10 atoms, spin-polarised): from 7 s (288 k-points, light settings) to 18 s (480 k-points) on 16 vCPUs, summing to 64 s.", "r²SCAN relaxation, 3 runs (spin-polarised): from 13 s (5 atoms, 960 k-points, 4 steps) to 34 s (5 atoms, 480 k-points, 5 steps) on 16 vCPUs, summing to 65 s.", "r²SCAN single point with band energies (10 atoms, 480 k-points, bands at 240 k-points, spin-polarised): 22 s on 16 vCPUs (AMD EPYC).", "Together these used 45 vCPU-minutes."]}}